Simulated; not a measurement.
{"series": "the Ga vacancy in a stack of In₀.₅Ga₀.₅As on InP(001), by its depth at interface 1, the (001) interface of In₀.₅Ga₀.₅As under InP", "what_changes": "its depth, and with it the local bonds and strain, and the potential of any built-in field, which in a glass is an accident of this small cell", "about": "These values are gathered from the members' own records, and the series may have further members that aren't given here. A pair of members is compared in the methods that have both. The methods disagree on it if two put it in opposite orders, each by more than any stated margin, and it's otherwise too close to tell if one is within that margin. Signs are counted likewise. A percentage is null where the mean size is within the margin. Agreement between methods doesn't show that they're right.", "quantities": [{"quantity": "the level +3/+2, in eV over the valence edge of In₀.₅Ga₀.₅As", "methods_and_checks": ["Plane-wave PAW DFT, with waves that fade out about a cutoff of 510 eV and end at 561, the one k-point (¼, ¼, ¼) and 0.01 eV of Gaussian smearing. The meta-GGA r²SCAN and the screened hybrid HSE06 each relaxed all the atoms, at a fixed lattice. Each cell is a periodic stack of 200 to 350 atoms or so, and a charge's images are corrected for in a model of layered dielectrics. Each charge has the lowest form that a search found near that site with the charge kept at the defect. Where a level lies outside the stack's gap, one of its charges is only metastable, and may lie several eV over a form that gives its carrier to the bands. A layer's band edges are calculated apart, in the same functional on a k-mesh, and lined up by the potential at its inner atoms. They are the bulk material's, and lack a thin layer's confinement, though a monolayer's are those of the lone sheet. A crystal's have r²SCAN's shift from spin–orbit coupling, which nothing else has, and a glass's lie in the tails of its bands. Against 10 measured levels of dangling bonds at Si and SiC under SiO₂, HSE06 was 0.58 eV off on average (28% of the gap). That failed our check, as it did no better between like cases than predicting no change. On Si its +1/0 levels were on average 0.31 eV too low (28%), and its 0/−1 levels 0.13 eV too high (12%). On SiC those of a C adatom over a second-layer C, which may not be the measured centre, were 2.01 eV too high (62%). Against 46 measured levels of main-group defects in bulk crystals, placed in the middle of such stacks' channels, HSE06 gave a value for 43, and was 0.13 eV off on average (7% of the gap). That missed our marks, but beat predicting no change between like cases. Against 24 measured levels of transition metals placed likewise, HSE06 was 0.18 eV off on average (13% of the gap). That passed our check. Against 7 measured valence offsets of heterojunctions, HSE06 was 0.12 eV off on average (23% of their size). That missed our marks, but beat predicting no change between like cases. HSE06's isotropic hyperfine couplings were a median of 22% from 9 measured ones. That missed our marks, but beat predicting no change between like cases."], "members": [{"member": "8.1 Å into the In₀.₅Ga₀.₅As from interface 1, the (001) interface of In₀.₅Ga₀.₅As under InP (at Ga63, which was bonded to four As)", "note": "In HSE06 these two charges are never the lowest together. In HSE06's charge +3, +2, +1 and 0 a neighbouring As has moved into the vacant site and left its own, which makes another defect. So a level between such a charge and another joins two different defects. A cell of twice the area moves HSE06's energy of charge +1 by +0.17 eV, so the values aren't converged to better than that.", "HSE06": 0.15, "HISS": 0.37, "TASK": -0.07}, {"member": "5.2 Å into the In₀.₅Ga₀.₅As from interface 1, the (001) interface of In₀.₅Ga₀.₅As under InP (at Ga80, which was bonded to four As)", "note": "In HSE06 these two charges are never the lowest together. In HSE06's charge +3, +2, +1 and 0 a neighbouring As has moved into the vacant site and left its own, which makes another defect. So a level between such a charge and another joins two different defects. A cell of twice the area moves HSE06's energy of charge +1 by +0.17 eV, so the values aren't converged to better than that.", "HSE06": 0.16, "HISS": 0.39, "TASK": -0.06}, {"member": "2.3 Å into the In₀.₅Ga₀.₅As from interface 1, the (001) interface of In₀.₅Ga₀.₅As under InP (at Ga95, which was bonded to four As)", "note": "In HSE06 these two charges are never the lowest together. In HSE06's charge +3, +2, +1, 0 and −1 a neighbouring As has moved into the vacant site and left its own, which makes another defect. So a level between such a charge and another joins two different defects. In charge −1 the atoms ended in different forms in HSE06 and r²SCAN, so part of their difference is one of structure. A cell of twice the area moves HSE06's energy of charge +1 by +0.18 eV, 0 by +0.18 eV and −1 by +0.19 eV, so the values aren't converged to better than that.", "HSE06": 0.17, "HISS": 0.39, "TASK": -0.05}], "agreement": {"margin": 0.05, "HISS against HSE06": {"on_each_member's_sign": {"agree": 3, "disagree": 0}, "on_each_pair's_order": {"agree": 0, "disagree": 0, "too_close_to_tell": 3}, "mean_difference": 0.223, "mean_absolute_difference_as_percent_of_the_mean_size": 139.6, "mean_absolute_difference_in_changes_between_members_as_percent_of_their_mean_size": null}, "TASK against HSE06": {"on_each_member's_sign": {"agree": 0, "disagree": 2, "too_close_to_tell": 1}, "on_each_pair's_order": {"agree": 0, "disagree": 0, "too_close_to_tell": 3}, "mean_difference": -0.22, "mean_absolute_difference_as_percent_of_the_mean_size": 137.5, "mean_absolute_difference_in_changes_between_members_as_percent_of_their_mean_size": null}}}, {"quantity": "the level +3/+1, in eV over the valence edge of In₀.₅Ga₀.₅As", "methods_and_checks": ["Plane-wave PAW DFT, with waves that fade out about a cutoff of 510 eV and end at 561, the one k-point (¼, ¼, ¼) and 0.01 eV of Gaussian smearing. The meta-GGA r²SCAN and the screened hybrid HSE06 each relaxed all the atoms, at a fixed lattice. Each cell is a periodic stack of 200 to 350 atoms or so, and a charge's images are corrected for in a model of layered dielectrics. Each charge has the lowest form that a search found near that site with the charge kept at the defect. Where a level lies outside the stack's gap, one of its charges is only metastable, and may lie several eV over a form that gives its carrier to the bands. A layer's band edges are calculated apart, in the same functional on a k-mesh, and lined up by the potential at its inner atoms. They are the bulk material's, and lack a thin layer's confinement, though a monolayer's are those of the lone sheet. A crystal's have r²SCAN's shift from spin–orbit coupling, which nothing else has, and a glass's lie in the tails of its bands. Against 10 measured levels of dangling bonds at Si and SiC under SiO₂, HSE06 was 0.58 eV off on average (28% of the gap). That failed our check, as it did no better between like cases than predicting no change. On Si its +1/0 levels were on average 0.31 eV too low (28%), and its 0/−1 levels 0.13 eV too high (12%). On SiC those of a C adatom over a second-layer C, which may not be the measured centre, were 2.01 eV too high (62%). Against 46 measured levels of main-group defects in bulk crystals, placed in the middle of such stacks' channels, HSE06 gave a value for 43, and was 0.13 eV off on average (7% of the gap). That missed our marks, but beat predicting no change between like cases. Against 24 measured levels of transition metals placed likewise, HSE06 was 0.18 eV off on average (13% of the gap). That passed our check. Against 7 measured valence offsets of heterojunctions, HSE06 was 0.12 eV off on average (23% of their size). That missed our marks, but beat predicting no change between like cases. HSE06's isotropic hyperfine couplings were a median of 22% from 9 measured ones. That missed our marks, but beat predicting no change between like cases."], "members": [{"member": "8.1 Å into the In₀.₅Ga₀.₅As from interface 1, the (001) interface of In₀.₅Ga₀.₅As under InP (at Ga63, which was bonded to four As)", "note": "In HSE06's charge +3, +2, +1 and 0 a neighbouring As has moved into the vacant site and left its own, which makes another defect. So a level between such a charge and another joins two different defects. A cell of twice the area moves HSE06's energy of charge +1 by +0.17 eV, so the values aren't converged to better than that.", "HSE06": -0.2, "HISS": -0.02, "TASK": -0.37, "r²SCAN": -0.43}, {"member": "5.2 Å into the In₀.₅Ga₀.₅As from interface 1, the (001) interface of In₀.₅Ga₀.₅As under InP (at Ga80, which was bonded to four As)", "note": "In HSE06's charge +3, +2, +1 and 0 a neighbouring As has moved into the vacant site and left its own, which makes another defect. So a level between such a charge and another joins two different defects. A cell of twice the area moves HSE06's energy of charge +1 by +0.17 eV, so the values aren't converged to better than that.", "HSE06": -0.17, "HISS": 0.01, "TASK": -0.34, "r²SCAN": -0.4}, {"member": "2.3 Å into the In₀.₅Ga₀.₅As from interface 1, the (001) interface of In₀.₅Ga₀.₅As under InP (at Ga95, which was bonded to four As)", "note": "In HSE06's charge +3, +2, +1, 0 and −1 a neighbouring As has moved into the vacant site and left its own, which makes another defect. So a level between such a charge and another joins two different defects. In charge −1 the atoms ended in different forms in HSE06 and r²SCAN, so part of their difference is one of structure. A cell of twice the area moves HSE06's energy of charge +1 by +0.18 eV, 0 by +0.18 eV and −1 by +0.19 eV, so the values aren't converged to better than that.", "HSE06": -0.19, "HISS": 0.04, "TASK": -0.35, "r²SCAN": -0.43}], "agreement": {"margin": 0.05, "HISS against HSE06": {"on_each_member's_sign": {"agree": 0, "disagree": 0, "too_close_to_tell": 3}, "on_each_pair's_order": {"agree": 0, "disagree": 0, "too_close_to_tell": 3}, "mean_difference": 0.197, "mean_absolute_difference_as_percent_of_the_mean_size": 105.4, "mean_absolute_difference_in_changes_between_members_as_percent_of_their_mean_size": null}, "TASK against HSE06": {"on_each_member's_sign": {"agree": 3, "disagree": 0}, "on_each_pair's_order": {"agree": 0, "disagree": 0, "too_close_to_tell": 3}, "mean_difference": -0.167, "mean_absolute_difference_as_percent_of_the_mean_size": 89.3, "mean_absolute_difference_in_changes_between_members_as_percent_of_their_mean_size": null}, "r²SCAN against HSE06": {"on_each_member's_sign": {"agree": 3, "disagree": 0}, "on_each_pair's_order": {"agree": 0, "disagree": 0, "too_close_to_tell": 3}, "mean_difference": -0.233, "mean_absolute_difference_as_percent_of_the_mean_size": 125.0, "mean_absolute_difference_in_changes_between_members_as_percent_of_their_mean_size": null}}}, {"quantity": "the level +2/+1, in eV over the valence edge of In₀.₅Ga₀.₅As", "methods_and_checks": ["Plane-wave PAW DFT, with waves that fade out about a cutoff of 510 eV and end at 561, the one k-point (¼, ¼, ¼) and 0.01 eV of Gaussian smearing. The meta-GGA r²SCAN and the screened hybrid HSE06 each relaxed all the atoms, at a fixed lattice. Each cell is a periodic stack of 200 to 350 atoms or so, and a charge's images are corrected for in a model of layered dielectrics. Each charge has the lowest form that a search found near that site with the charge kept at the defect. Where a level lies outside the stack's gap, one of its charges is only metastable, and may lie several eV over a form that gives its carrier to the bands. A layer's band edges are calculated apart, in the same functional on a k-mesh, and lined up by the potential at its inner atoms. They are the bulk material's, and lack a thin layer's confinement, though a monolayer's are those of the lone sheet. A crystal's have r²SCAN's shift from spin–orbit coupling, which nothing else has, and a glass's lie in the tails of its bands. Against 10 measured levels of dangling bonds at Si and SiC under SiO₂, HSE06 was 0.58 eV off on average (28% of the gap). That failed our check, as it did no better between like cases than predicting no change. On Si its +1/0 levels were on average 0.31 eV too low (28%), and its 0/−1 levels 0.13 eV too high (12%). On SiC those of a C adatom over a second-layer C, which may not be the measured centre, were 2.01 eV too high (62%). Against 46 measured levels of main-group defects in bulk crystals, placed in the middle of such stacks' channels, HSE06 gave a value for 43, and was 0.13 eV off on average (7% of the gap). That missed our marks, but beat predicting no change between like cases. Against 24 measured levels of transition metals placed likewise, HSE06 was 0.18 eV off on average (13% of the gap). That passed our check. Against 7 measured valence offsets of heterojunctions, HSE06 was 0.12 eV off on average (23% of their size). That missed our marks, but beat predicting no change between like cases. HSE06's isotropic hyperfine couplings were a median of 22% from 9 measured ones. That missed our marks, but beat predicting no change between like cases."], "members": [{"member": "8.1 Å into the In₀.₅Ga₀.₅As from interface 1, the (001) interface of In₀.₅Ga₀.₅As under InP (at Ga63, which was bonded to four As)", "note": "In HSE06 these two charges are never the lowest together. In HSE06's charge +3, +2, +1 and 0 a neighbouring As has moved into the vacant site and left its own, which makes another defect. So a level between such a charge and another joins two different defects. A cell of twice the area moves HSE06's energy of charge +1 by +0.17 eV, so the values aren't converged to better than that.", "HSE06": -0.55, "HISS": -0.41, "TASK": -0.67}, {"member": "5.2 Å into the In₀.₅Ga₀.₅As from interface 1, the (001) interface of In₀.₅Ga₀.₅As under InP (at Ga80, which was bonded to four As)", "note": "In HSE06 these two charges are never the lowest together. In HSE06's charge +3, +2, +1 and 0 a neighbouring As has moved into the vacant site and left its own, which makes another defect. So a level between such a charge and another joins two different defects. A cell of twice the area moves HSE06's energy of charge +1 by +0.17 eV, so the values aren't converged to better than that.", "HSE06": -0.51, "HISS": -0.37, "TASK": -0.63}, {"member": "2.3 Å into the In₀.₅Ga₀.₅As from interface 1, the (001) interface of In₀.₅Ga₀.₅As under InP (at Ga95, which was bonded to four As)", "note": "In HSE06 these two charges are never the lowest together. In HSE06's charge +3, +2, +1, 0 and −1 a neighbouring As has moved into the vacant site and left its own, which makes another defect. So a level between such a charge and another joins two different defects. In charge −1 the atoms ended in different forms in HSE06 and r²SCAN, so part of their difference is one of structure. A cell of twice the area moves HSE06's energy of charge +1 by +0.18 eV, 0 by +0.18 eV and −1 by +0.19 eV, so the values aren't converged to better than that.", "HSE06": -0.54, "HISS": -0.32, "TASK": -0.65}], "agreement": {"margin": 0.05, "HISS against HSE06": {"on_each_member's_sign": {"agree": 3, "disagree": 0}, "on_each_pair's_order": {"agree": 0, "disagree": 0, "too_close_to_tell": 3}, "mean_difference": 0.167, "mean_absolute_difference_as_percent_of_the_mean_size": 31.3, "mean_absolute_difference_in_changes_between_members_as_percent_of_their_mean_size": null}, "TASK against HSE06": {"on_each_member's_sign": {"agree": 3, "disagree": 0}, "on_each_pair's_order": {"agree": 0, "disagree": 0, "too_close_to_tell": 3}, "mean_difference": -0.117, "mean_absolute_difference_as_percent_of_the_mean_size": 21.9, "mean_absolute_difference_in_changes_between_members_as_percent_of_their_mean_size": null}}}, {"quantity": "the level +1/0, in eV over the valence edge of In₀.₅Ga₀.₅As", "methods_and_checks": ["Plane-wave PAW DFT, with waves that fade out about a cutoff of 510 eV and end at 561, the one k-point (¼, ¼, ¼) and 0.01 eV of Gaussian smearing. The meta-GGA r²SCAN and the screened hybrid HSE06 each relaxed all the atoms, at a fixed lattice. Each cell is a periodic stack of 200 to 350 atoms or so, and a charge's images are corrected for in a model of layered dielectrics. Each charge has the lowest form that a search found near that site with the charge kept at the defect. Where a level lies outside the stack's gap, one of its charges is only metastable, and may lie several eV over a form that gives its carrier to the bands. A layer's band edges are calculated apart, in the same functional on a k-mesh, and lined up by the potential at its inner atoms. They are the bulk material's, and lack a thin layer's confinement, though a monolayer's are those of the lone sheet. A crystal's have r²SCAN's shift from spin–orbit coupling, which nothing else has, and a glass's lie in the tails of its bands. Against 10 measured levels of dangling bonds at Si and SiC under SiO₂, HSE06 was 0.58 eV off on average (28% of the gap). That failed our check, as it did no better between like cases than predicting no change. On Si its +1/0 levels were on average 0.31 eV too low (28%), and its 0/−1 levels 0.13 eV too high (12%). On SiC those of a C adatom over a second-layer C, which may not be the measured centre, were 2.01 eV too high (62%). Against 46 measured levels of main-group defects in bulk crystals, placed in the middle of such stacks' channels, HSE06 gave a value for 43, and was 0.13 eV off on average (7% of the gap). That missed our marks, but beat predicting no change between like cases. Against 24 measured levels of transition metals placed likewise, HSE06 was 0.18 eV off on average (13% of the gap). That passed our check. Against 7 measured valence offsets of heterojunctions, HSE06 was 0.12 eV off on average (23% of their size). That missed our marks, but beat predicting no change between like cases. HSE06's isotropic hyperfine couplings were a median of 22% from 9 measured ones. That missed our marks, but beat predicting no change between like cases."], "members": [{"member": "8.1 Å into the In₀.₅Ga₀.₅As from interface 1, the (001) interface of In₀.₅Ga₀.₅As under InP (at Ga63, which was bonded to four As)", "note": "In HSE06 these two charges are never the lowest together. In HSE06's charge +3, +2, +1 and 0 a neighbouring As has moved into the vacant site and left its own, which makes another defect. So a level between such a charge and another joins two different defects. A cell of twice the area moves HSE06's energy of charge +1 by +0.17 eV, so the values aren't converged to better than that.", "HSE06": 0.94, "HISS": 1.15, "TASK": 0.83, "r²SCAN": 0.67}, {"member": "5.2 Å into the In₀.₅Ga₀.₅As from interface 1, the (001) interface of In₀.₅Ga₀.₅As under InP (at Ga80, which was bonded to four As)", "note": "In HSE06 these two charges are never the lowest together. In HSE06's charge +3, +2, +1 and 0 a neighbouring As has moved into the vacant site and left its own, which makes another defect. So a level between such a charge and another joins two different defects. A cell of twice the area moves HSE06's energy of charge +1 by +0.17 eV, so the values aren't converged to better than that.", "HSE06": 0.93, "HISS": 1.15, "TASK": 0.83, "r²SCAN": 0.67}, {"member": "2.3 Å into the In₀.₅Ga₀.₅As from interface 1, the (001) interface of In₀.₅Ga₀.₅As under InP (at Ga95, which was bonded to four As)", "note": "In HSE06 these two charges are never the lowest together. In HSE06's charge +3, +2, +1, 0 and −1 a neighbouring As has moved into the vacant site and left its own, which makes another defect. So a level between such a charge and another joins two different defects. In charge −1 the atoms ended in different forms in HSE06 and r²SCAN, so part of their difference is one of structure. A cell of twice the area moves HSE06's energy of charge +1 by +0.18 eV, 0 by +0.18 eV and −1 by +0.19 eV, so the values aren't converged to better than that.", "HSE06": 0.67, "HISS": 0.85, "TASK": 0.55, "r²SCAN": 0.43}], "agreement": {"margin": 0.05, "HISS against HSE06": {"on_each_member's_sign": {"agree": 3, "disagree": 0}, "on_each_pair's_order": {"agree": 2, "disagree": 0, "too_close_to_tell": 1}, "mean_difference": 0.203, "mean_absolute_difference_as_percent_of_the_mean_size": 24.0, "mean_absolute_difference_in_changes_between_members_as_percent_of_their_mean_size": 14.8}, "TASK against HSE06": {"on_each_member's_sign": {"agree": 3, "disagree": 0}, "on_each_pair's_order": {"agree": 2, "disagree": 0, "too_close_to_tell": 1}, "mean_difference": -0.11, "mean_absolute_difference_as_percent_of_the_mean_size": 13.0, "mean_absolute_difference_in_changes_between_members_as_percent_of_their_mean_size": 7.4}, "r²SCAN against HSE06": {"on_each_member's_sign": {"agree": 3, "disagree": 0}, "on_each_pair's_order": {"agree": 2, "disagree": 0, "too_close_to_tell": 1}, "mean_difference": -0.257, "mean_absolute_difference_as_percent_of_the_mean_size": 30.3, "mean_absolute_difference_in_changes_between_members_as_percent_of_their_mean_size": 11.1}}}, {"quantity": "the level +1/−3, in eV over the valence edge of In₀.₅Ga₀.₅As", "methods_and_checks": ["Plane-wave PAW DFT, with waves that fade out about a cutoff of 510 eV and end at 561, the one k-point (¼, ¼, ¼) and 0.01 eV of Gaussian smearing. The meta-GGA r²SCAN and the screened hybrid HSE06 each relaxed all the atoms, at a fixed lattice. Each cell is a periodic stack of 200 to 350 atoms or so, and a charge's images are corrected for in a model of layered dielectrics. Each charge has the lowest form that a search found near that site with the charge kept at the defect. Where a level lies outside the stack's gap, one of its charges is only metastable, and may lie several eV over a form that gives its carrier to the bands. A layer's band edges are calculated apart, in the same functional on a k-mesh, and lined up by the potential at its inner atoms. They are the bulk material's, and lack a thin layer's confinement, though a monolayer's are those of the lone sheet. A crystal's have r²SCAN's shift from spin–orbit coupling, which nothing else has, and a glass's lie in the tails of its bands. Against 10 measured levels of dangling bonds at Si and SiC under SiO₂, HSE06 was 0.58 eV off on average (28% of the gap). That failed our check, as it did no better between like cases than predicting no change. On Si its +1/0 levels were on average 0.31 eV too low (28%), and its 0/−1 levels 0.13 eV too high (12%). On SiC those of a C adatom over a second-layer C, which may not be the measured centre, were 2.01 eV too high (62%). Against 46 measured levels of main-group defects in bulk crystals, placed in the middle of such stacks' channels, HSE06 gave a value for 43, and was 0.13 eV off on average (7% of the gap). That missed our marks, but beat predicting no change between like cases. Against 24 measured levels of transition metals placed likewise, HSE06 was 0.18 eV off on average (13% of the gap). That passed our check. Against 7 measured valence offsets of heterojunctions, HSE06 was 0.12 eV off on average (23% of their size). That missed our marks, but beat predicting no change between like cases. HSE06's isotropic hyperfine couplings were a median of 22% from 9 measured ones. That missed our marks, but beat predicting no change between like cases."], "members": [{"member": "8.1 Å into the In₀.₅Ga₀.₅As from interface 1, the (001) interface of In₀.₅Ga₀.₅As under InP (at Ga63, which was bonded to four As)", "note": "In HSE06's charge +3, +2, +1 and 0 a neighbouring As has moved into the vacant site and left its own, which makes another defect. So a level between such a charge and another joins two different defects. A cell of twice the area moves HSE06's energy of charge +1 by +0.17 eV, so the values aren't converged to better than that.", "HSE06": 0.56, "HISS": 0.71, "TASK": 0.43, "r²SCAN": 0.32}, {"member": "5.2 Å into the In₀.₅Ga₀.₅As from interface 1, the (001) interface of In₀.₅Ga₀.₅As under InP (at Ga80, which was bonded to four As)", "note": "In HSE06's charge +3, +2, +1 and 0 a neighbouring As has moved into the vacant site and left its own, which makes another defect. So a level between such a charge and another joins two different defects. A cell of twice the area moves HSE06's energy of charge +1 by +0.17 eV, so the values aren't converged to better than that.", "HSE06": 0.56, "HISS": 0.71, "TASK": 0.43, "r²SCAN": 0.32}], "agreement": {"margin": 0.05, "HISS against HSE06": {"on_each_member's_sign": {"agree": 2, "disagree": 0}, "on_each_pair's_order": {"agree": 0, "disagree": 0, "too_close_to_tell": 1}, "mean_difference": 0.15, "mean_absolute_difference_as_percent_of_the_mean_size": 26.8, "mean_absolute_difference_in_changes_between_members_as_percent_of_their_mean_size": null}, "TASK against HSE06": {"on_each_member's_sign": {"agree": 2, "disagree": 0}, "on_each_pair's_order": {"agree": 0, "disagree": 0, "too_close_to_tell": 1}, "mean_difference": -0.13, "mean_absolute_difference_as_percent_of_the_mean_size": 23.2, "mean_absolute_difference_in_changes_between_members_as_percent_of_their_mean_size": null}, "r²SCAN against HSE06": {"on_each_member's_sign": {"agree": 2, "disagree": 0}, "on_each_pair's_order": {"agree": 0, "disagree": 0, "too_close_to_tell": 1}, "mean_difference": -0.24, "mean_absolute_difference_as_percent_of_the_mean_size": 42.9, "mean_absolute_difference_in_changes_between_members_as_percent_of_their_mean_size": null}}}, {"quantity": "the level 0/−1, in eV over the valence edge of In₀.₅Ga₀.₅As", "methods_and_checks": ["Plane-wave PAW DFT, with waves that fade out about a cutoff of 510 eV and end at 561, the one k-point (¼, ¼, ¼) and 0.01 eV of Gaussian smearing. The meta-GGA r²SCAN and the screened hybrid HSE06 each relaxed all the atoms, at a fixed lattice. Each cell is a periodic stack of 200 to 350 atoms or so, and a charge's images are corrected for in a model of layered dielectrics. Each charge has the lowest form that a search found near that site with the charge kept at the defect. Where a level lies outside the stack's gap, one of its charges is only metastable, and may lie several eV over a form that gives its carrier to the bands. A layer's band edges are calculated apart, in the same functional on a k-mesh, and lined up by the potential at its inner atoms. They are the bulk material's, and lack a thin layer's confinement, though a monolayer's are those of the lone sheet. A crystal's have r²SCAN's shift from spin–orbit coupling, which nothing else has, and a glass's lie in the tails of its bands. Against 10 measured levels of dangling bonds at Si and SiC under SiO₂, HSE06 was 0.58 eV off on average (28% of the gap). That failed our check, as it did no better between like cases than predicting no change. On Si its +1/0 levels were on average 0.31 eV too low (28%), and its 0/−1 levels 0.13 eV too high (12%). On SiC those of a C adatom over a second-layer C, which may not be the measured centre, were 2.01 eV too high (62%). Against 46 measured levels of main-group defects in bulk crystals, placed in the middle of such stacks' channels, HSE06 gave a value for 43, and was 0.13 eV off on average (7% of the gap). That missed our marks, but beat predicting no change between like cases. Against 24 measured levels of transition metals placed likewise, HSE06 was 0.18 eV off on average (13% of the gap). That passed our check. Against 7 measured valence offsets of heterojunctions, HSE06 was 0.12 eV off on average (23% of their size). That missed our marks, but beat predicting no change between like cases. HSE06's isotropic hyperfine couplings were a median of 22% from 9 measured ones. That missed our marks, but beat predicting no change between like cases."], "members": [{"member": "8.1 Å into the In₀.₅Ga₀.₅As from interface 1, the (001) interface of In₀.₅Ga₀.₅As under InP (at Ga63, which was bonded to four As)", "note": "In HSE06 these two charges are never the lowest together. In HSE06's charge +3, +2, +1 and 0 a neighbouring As has moved into the vacant site and left its own, which makes another defect. So a level between such a charge and another joins two different defects. A cell of twice the area moves HSE06's energy of charge +1 by +0.17 eV, so the values aren't converged to better than that.", "HSE06": 0.58, "HISS": 0.6, "TASK": 0.22, "r²SCAN": 0.19}, {"member": "5.2 Å into the In₀.₅Ga₀.₅As from interface 1, the (001) interface of In₀.₅Ga₀.₅As under InP (at Ga80, which was bonded to four As)", "note": "In HSE06 these two charges are never the lowest together. In HSE06's charge +3, +2, +1 and 0 a neighbouring As has moved into the vacant site and left its own, which makes another defect. So a level between such a charge and another joins two different defects. A cell of twice the area moves HSE06's energy of charge +1 by +0.17 eV, so the values aren't converged to better than that.", "HSE06": 0.54, "HISS": 0.55, "TASK": 0.17, "r²SCAN": 0.16}, {"member": "2.3 Å into the In₀.₅Ga₀.₅As from interface 1, the (001) interface of In₀.₅Ga₀.₅As under InP (at Ga95, which was bonded to four As)", "note": "In HSE06 these two charges are never the lowest together. In HSE06's charge +3, +2, +1, 0 and −1 a neighbouring As has moved into the vacant site and left its own, which makes another defect. So a level between such a charge and another joins two different defects. In charge −1 the atoms ended in different forms in HSE06 and r²SCAN, so part of their difference is one of structure. A cell of twice the area moves HSE06's energy of charge +1 by +0.18 eV, 0 by +0.18 eV and −1 by +0.19 eV, so the values aren't converged to better than that.", "HSE06": 0.73, "HISS": 0.98, "TASK": 0.75, "r²SCAN": 0.28}], "agreement": {"margin": 0.05, "HISS against HSE06": {"on_each_member's_sign": {"agree": 3, "disagree": 0}, "on_each_pair's_order": {"agree": 2, "disagree": 0, "too_close_to_tell": 1}, "mean_difference": 0.0933, "mean_absolute_difference_as_percent_of_the_mean_size": 15.1, "mean_absolute_difference_in_changes_between_members_as_percent_of_their_mean_size": 126.3}, "TASK against HSE06": {"on_each_member's_sign": {"agree": 3, "disagree": 0}, "on_each_pair's_order": {"agree": 2, "disagree": 0, "too_close_to_tell": 1}, "mean_difference": -0.237, "mean_absolute_difference_as_percent_of_the_mean_size": 40.5, "mean_absolute_difference_in_changes_between_members_as_percent_of_their_mean_size": 205.3}, "r²SCAN against HSE06": {"on_each_member's_sign": {"agree": 3, "disagree": 0}, "on_each_pair's_order": {"agree": 2, "disagree": 0, "too_close_to_tell": 1}, "mean_difference": -0.407, "mean_absolute_difference_as_percent_of_the_mean_size": 65.9, "mean_absolute_difference_in_changes_between_members_as_percent_of_their_mean_size": 36.8}}}, {"quantity": "the level −1/−2, in eV over the valence edge of In₀.₅Ga₀.₅As", "methods_and_checks": ["Plane-wave PAW DFT, with waves that fade out about a cutoff of 510 eV and end at 561, the one k-point (¼, ¼, ¼) and 0.01 eV of Gaussian smearing. The meta-GGA r²SCAN and the screened hybrid HSE06 each relaxed all the atoms, at a fixed lattice. Each cell is a periodic stack of 200 to 350 atoms or so, and a charge's images are corrected for in a model of layered dielectrics. Each charge has the lowest form that a search found near that site with the charge kept at the defect. Where a level lies outside the stack's gap, one of its charges is only metastable, and may lie several eV over a form that gives its carrier to the bands. A layer's band edges are calculated apart, in the same functional on a k-mesh, and lined up by the potential at its inner atoms. They are the bulk material's, and lack a thin layer's confinement, though a monolayer's are those of the lone sheet. A crystal's have r²SCAN's shift from spin–orbit coupling, which nothing else has, and a glass's lie in the tails of its bands. Against 10 measured levels of dangling bonds at Si and SiC under SiO₂, HSE06 was 0.58 eV off on average (28% of the gap). That failed our check, as it did no better between like cases than predicting no change. On Si its +1/0 levels were on average 0.31 eV too low (28%), and its 0/−1 levels 0.13 eV too high (12%). On SiC those of a C adatom over a second-layer C, which may not be the measured centre, were 2.01 eV too high (62%). Against 46 measured levels of main-group defects in bulk crystals, placed in the middle of such stacks' channels, HSE06 gave a value for 43, and was 0.13 eV off on average (7% of the gap). That missed our marks, but beat predicting no change between like cases. Against 24 measured levels of transition metals placed likewise, HSE06 was 0.18 eV off on average (13% of the gap). That passed our check. Against 7 measured valence offsets of heterojunctions, HSE06 was 0.12 eV off on average (23% of their size). That missed our marks, but beat predicting no change between like cases. HSE06's isotropic hyperfine couplings were a median of 22% from 9 measured ones. That missed our marks, but beat predicting no change between like cases."], "members": [{"member": "8.1 Å into the In₀.₅Ga₀.₅As from interface 1, the (001) interface of In₀.₅Ga₀.₅As under InP (at Ga63, which was bonded to four As)", "note": "In HSE06 these two charges are never the lowest together. In HSE06's charge +3, +2, +1 and 0 a neighbouring As has moved into the vacant site and left its own, which makes another defect. So a level between such a charge and another joins two different defects. A cell of twice the area moves HSE06's energy of charge +1 by +0.17 eV, so the values aren't converged to better than that.", "HSE06": 0.21, "HISS": 0.42, "TASK": 0.15, "r²SCAN": 0.05}, {"member": "5.2 Å into the In₀.₅Ga₀.₅As from interface 1, the (001) interface of In₀.₅Ga₀.₅As under InP (at Ga80, which was bonded to four As)", "note": "In HSE06 these two charges are never the lowest together. In HSE06's charge +3, +2, +1 and 0 a neighbouring As has moved into the vacant site and left its own, which makes another defect. So a level between such a charge and another joins two different defects. A cell of twice the area moves HSE06's energy of charge +1 by +0.17 eV, so the values aren't converged to better than that.", "HSE06": 0.23, "HISS": 0.46, "TASK": 0.17, "r²SCAN": 0.06}, {"member": "2.3 Å into the In₀.₅Ga₀.₅As from interface 1, the (001) interface of In₀.₅Ga₀.₅As under InP (at Ga95, which was bonded to four As)", "note": "In HSE06 these two charges are never the lowest together. In HSE06's charge +3, +2, +1, 0 and −1 a neighbouring As has moved into the vacant site and left its own, which makes another defect. So a level between such a charge and another joins two different defects. In charge −1 the atoms ended in different forms in HSE06 and r²SCAN, so part of their difference is one of structure. A cell of twice the area moves HSE06's energy of charge +1 by +0.18 eV, 0 by +0.18 eV and −1 by +0.19 eV, so the values aren't converged to better than that.", "HSE06": 0.19, "HISS": 0.17, "TASK": -0.25, "r²SCAN": 0.09}], "agreement": {"margin": 0.05, "HISS against HSE06": {"on_each_member's_sign": {"agree": 3, "disagree": 0}, "on_each_pair's_order": {"agree": 0, "disagree": 0, "too_close_to_tell": 3}, "mean_difference": 0.14, "mean_absolute_difference_as_percent_of_the_mean_size": 73.0, "mean_absolute_difference_in_changes_between_members_as_percent_of_their_mean_size": null}, "TASK against HSE06": {"on_each_member's_sign": {"agree": 2, "disagree": 1}, "on_each_pair's_order": {"agree": 0, "disagree": 0, "too_close_to_tell": 3}, "mean_difference": -0.187, "mean_absolute_difference_as_percent_of_the_mean_size": 88.9, "mean_absolute_difference_in_changes_between_members_as_percent_of_their_mean_size": null}, "r²SCAN against HSE06": {"on_each_member's_sign": {"agree": 2, "disagree": 0, "too_close_to_tell": 1}, "on_each_pair's_order": {"agree": 0, "disagree": 0, "too_close_to_tell": 3}, "mean_difference": -0.143, "mean_absolute_difference_as_percent_of_the_mean_size": 68.3, "mean_absolute_difference_in_changes_between_members_as_percent_of_their_mean_size": null}}}, {"quantity": "the level −2/−3, in eV over the valence edge of In₀.₅Ga₀.₅As", "methods_and_checks": ["Plane-wave PAW DFT, with waves that fade out about a cutoff of 510 eV and end at 561, the one k-point (¼, ¼, ¼) and 0.01 eV of Gaussian smearing. The meta-GGA r²SCAN and the screened hybrid HSE06 each relaxed all the atoms, at a fixed lattice. Each cell is a periodic stack of 200 to 350 atoms or so, and a charge's images are corrected for in a model of layered dielectrics. Each charge has the lowest form that a search found near that site with the charge kept at the defect. Where a level lies outside the stack's gap, one of its charges is only metastable, and may lie several eV over a form that gives its carrier to the bands. A layer's band edges are calculated apart, in the same functional on a k-mesh, and lined up by the potential at its inner atoms. They are the bulk material's, and lack a thin layer's confinement, though a monolayer's are those of the lone sheet. A crystal's have r²SCAN's shift from spin–orbit coupling, which nothing else has, and a glass's lie in the tails of its bands. Against 10 measured levels of dangling bonds at Si and SiC under SiO₂, HSE06 was 0.58 eV off on average (28% of the gap). That failed our check, as it did no better between like cases than predicting no change. On Si its +1/0 levels were on average 0.31 eV too low (28%), and its 0/−1 levels 0.13 eV too high (12%). On SiC those of a C adatom over a second-layer C, which may not be the measured centre, were 2.01 eV too high (62%). Against 46 measured levels of main-group defects in bulk crystals, placed in the middle of such stacks' channels, HSE06 gave a value for 43, and was 0.13 eV off on average (7% of the gap). That missed our marks, but beat predicting no change between like cases. Against 24 measured levels of transition metals placed likewise, HSE06 was 0.18 eV off on average (13% of the gap). That passed our check. Against 7 measured valence offsets of heterojunctions, HSE06 was 0.12 eV off on average (23% of their size). That missed our marks, but beat predicting no change between like cases. HSE06's isotropic hyperfine couplings were a median of 22% from 9 measured ones. That missed our marks, but beat predicting no change between like cases."], "members": [{"member": "8.1 Å into the In₀.₅Ga₀.₅As from interface 1, the (001) interface of In₀.₅Ga₀.₅As under InP (at Ga63, which was bonded to four As)", "note": "In HSE06 these two charges are never the lowest together. In HSE06's charge +3, +2, +1 and 0 a neighbouring As has moved into the vacant site and left its own, which makes another defect. So a level between such a charge and another joins two different defects. A cell of twice the area moves HSE06's energy of charge +1 by +0.17 eV, so the values aren't converged to better than that.", "HSE06": 0.53, "HISS": 0.69, "TASK": 0.51, "r²SCAN": 0.38}, {"member": "5.2 Å into the In₀.₅Ga₀.₅As from interface 1, the (001) interface of In₀.₅Ga₀.₅As under InP (at Ga80, which was bonded to four As)", "note": "In HSE06 these two charges are never the lowest together. In HSE06's charge +3, +2, +1 and 0 a neighbouring As has moved into the vacant site and left its own, which makes another defect. So a level between such a charge and another joins two different defects. A cell of twice the area moves HSE06's energy of charge +1 by +0.17 eV, so the values aren't converged to better than that.", "HSE06": 0.54, "HISS": 0.7, "TASK": 0.52, "r²SCAN": 0.39}, {"member": "2.3 Å into the In₀.₅Ga₀.₅As from interface 1, the (001) interface of In₀.₅Ga₀.₅As under InP (at Ga95, which was bonded to four As)", "note": "In HSE06's charge +3, +2, +1, 0 and −1 a neighbouring As has moved into the vacant site and left its own, which makes another defect. So a level between such a charge and another joins two different defects. In charge −1 the atoms ended in different forms in HSE06 and r²SCAN, so part of their difference is one of structure. A cell of twice the area moves HSE06's energy of charge +1 by +0.18 eV, 0 by +0.18 eV and −1 by +0.19 eV, so the values aren't converged to better than that.", "HSE06": 0.56, "HISS": 0.71, "TASK": 0.54, "r²SCAN": 0.42}], "agreement": {"margin": 0.05, "HISS against HSE06": {"on_each_member's_sign": {"agree": 3, "disagree": 0}, "on_each_pair's_order": {"agree": 0, "disagree": 0, "too_close_to_tell": 3}, "mean_difference": 0.157, "mean_absolute_difference_as_percent_of_the_mean_size": 28.8, "mean_absolute_difference_in_changes_between_members_as_percent_of_their_mean_size": null}, "TASK against HSE06": {"on_each_member's_sign": {"agree": 3, "disagree": 0}, "on_each_pair's_order": {"agree": 0, "disagree": 0, "too_close_to_tell": 3}, "mean_difference": -0.02, "mean_absolute_difference_as_percent_of_the_mean_size": 3.7, "mean_absolute_difference_in_changes_between_members_as_percent_of_their_mean_size": null}, "r²SCAN against HSE06": {"on_each_member's_sign": {"agree": 3, "disagree": 0}, "on_each_pair's_order": {"agree": 0, "disagree": 0, "too_close_to_tell": 3}, "mean_difference": -0.147, "mean_absolute_difference_as_percent_of_the_mean_size": 27.0, "mean_absolute_difference_in_changes_between_members_as_percent_of_their_mean_size": null}}}, {"quantity": "the formation energy of charge +3, in eV, with atoms exchanged with their elements and the Fermi level at the valence edge of In₀.₅Ga₀.₅As", "methods_and_checks": ["Plane-wave PAW DFT, with waves that fade out about a cutoff of 510 eV and end at 561, the one k-point (¼, ¼, ¼) and 0.01 eV of Gaussian smearing. The meta-GGA r²SCAN and the screened hybrid HSE06 each relaxed all the atoms, at a fixed lattice. Each cell is a periodic stack of 200 to 350 atoms or so, and a charge's images are corrected for in a model of layered dielectrics. Each charge has the lowest form that a search found near that site with the charge kept at the defect. Where a level lies outside the stack's gap, one of its charges is only metastable, and may lie several eV over a form that gives its carrier to the bands. A layer's band edges are calculated apart, in the same functional on a k-mesh, and lined up by the potential at its inner atoms. They are the bulk material's, and lack a thin layer's confinement, though a monolayer's are those of the lone sheet. A crystal's have r²SCAN's shift from spin–orbit coupling, which nothing else has, and a glass's lie in the tails of its bands. Against 10 measured levels of dangling bonds at Si and SiC under SiO₂, HSE06 was 0.58 eV off on average (28% of the gap). That failed our check, as it did no better between like cases than predicting no change. On Si its +1/0 levels were on average 0.31 eV too low (28%), and its 0/−1 levels 0.13 eV too high (12%). On SiC those of a C adatom over a second-layer C, which may not be the measured centre, were 2.01 eV too high (62%). Against 46 measured levels of main-group defects in bulk crystals, placed in the middle of such stacks' channels, HSE06 gave a value for 43, and was 0.13 eV off on average (7% of the gap). That missed our marks, but beat predicting no change between like cases. Against 24 measured levels of transition metals placed likewise, HSE06 was 0.18 eV off on average (13% of the gap). That passed our check. Against 7 measured valence offsets of heterojunctions, HSE06 was 0.12 eV off on average (23% of their size). That missed our marks, but beat predicting no change between like cases. HSE06's isotropic hyperfine couplings were a median of 22% from 9 measured ones. That missed our marks, but beat predicting no change between like cases."], "members": [{"member": "8.1 Å into the In₀.₅Ga₀.₅As from interface 1, the (001) interface of In₀.₅Ga₀.₅As under InP (at Ga63, which was bonded to four As)", "note": "In HSE06's charge +3, +2, +1 and 0 a neighbouring As has moved into the vacant site and left its own, which makes another defect. So a level between such a charge and another joins two different defects. A cell of twice the area moves HSE06's energy of charge +1 by +0.17 eV, so the values aren't converged to better than that.", "HSE06": 3.03, "HISS": 3.02, "r²SCAN": 3.64}, {"member": "5.2 Å into the In₀.₅Ga₀.₅As from interface 1, the (001) interface of In₀.₅Ga₀.₅As under InP (at Ga80, which was bonded to four As)", "note": "In HSE06's charge +3, +2, +1 and 0 a neighbouring As has moved into the vacant site and left its own, which makes another defect. So a level between such a charge and another joins two different defects. A cell of twice the area moves HSE06's energy of charge +1 by +0.17 eV, so the values aren't converged to better than that.", "HSE06": 3.01, "HISS": 2.99, "r²SCAN": 3.62}, {"member": "2.3 Å into the In₀.₅Ga₀.₅As from interface 1, the (001) interface of In₀.₅Ga₀.₅As under InP (at Ga95, which was bonded to four As)", "note": "In HSE06's charge +3, +2, +1, 0 and −1 a neighbouring As has moved into the vacant site and left its own, which makes another defect. So a level between such a charge and another joins two different defects. In charge −1 the atoms ended in different forms in HSE06 and r²SCAN, so part of their difference is one of structure. A cell of twice the area moves HSE06's energy of charge +1 by +0.18 eV, 0 by +0.18 eV and −1 by +0.19 eV, so the values aren't converged to better than that.", "HSE06": 3.06, "HISS": 3.05, "r²SCAN": 3.67}], "agreement": {"margin": 0.05, "all methods": {"on_each_member's_sign": {"agree": 3, "disagree": 0}, "on_each_pair's_order": {"agree": 0, "disagree": 0, "too_close_to_tell": 3}}, "HISS against HSE06": {"on_each_member's_sign": {"agree": 3, "disagree": 0}, "on_each_pair's_order": {"agree": 0, "disagree": 0, "too_close_to_tell": 3}, "mean_difference": -0.0133, "mean_absolute_difference_as_percent_of_the_mean_size": 0.4, "mean_absolute_difference_in_changes_between_members_as_percent_of_their_mean_size": null}, "r²SCAN against HSE06": {"on_each_member's_sign": {"agree": 3, "disagree": 0}, "on_each_pair's_order": {"agree": 0, "disagree": 0, "too_close_to_tell": 3}, "mean_difference": 0.61, "mean_absolute_difference_as_percent_of_the_mean_size": 20.1, "mean_absolute_difference_in_changes_between_members_as_percent_of_their_mean_size": null}}}, {"quantity": "the formation energy of charge +2, in eV, with atoms exchanged with their elements and the Fermi level at the valence edge of In₀.₅Ga₀.₅As", "methods_and_checks": ["Plane-wave PAW DFT, with waves that fade out about a cutoff of 510 eV and end at 561, the one k-point (¼, ¼, ¼) and 0.01 eV of Gaussian smearing. The meta-GGA r²SCAN and the screened hybrid HSE06 each relaxed all the atoms, at a fixed lattice. Each cell is a periodic stack of 200 to 350 atoms or so, and a charge's images are corrected for in a model of layered dielectrics. Each charge has the lowest form that a search found near that site with the charge kept at the defect. Where a level lies outside the stack's gap, one of its charges is only metastable, and may lie several eV over a form that gives its carrier to the bands. A layer's band edges are calculated apart, in the same functional on a k-mesh, and lined up by the potential at its inner atoms. They are the bulk material's, and lack a thin layer's confinement, though a monolayer's are those of the lone sheet. A crystal's have r²SCAN's shift from spin–orbit coupling, which nothing else has, and a glass's lie in the tails of its bands. Against 10 measured levels of dangling bonds at Si and SiC under SiO₂, HSE06 was 0.58 eV off on average (28% of the gap). That failed our check, as it did no better between like cases than predicting no change. On Si its +1/0 levels were on average 0.31 eV too low (28%), and its 0/−1 levels 0.13 eV too high (12%). On SiC those of a C adatom over a second-layer C, which may not be the measured centre, were 2.01 eV too high (62%). Against 46 measured levels of main-group defects in bulk crystals, placed in the middle of such stacks' channels, HSE06 gave a value for 43, and was 0.13 eV off on average (7% of the gap). That missed our marks, but beat predicting no change between like cases. Against 24 measured levels of transition metals placed likewise, HSE06 was 0.18 eV off on average (13% of the gap). That passed our check. Against 7 measured valence offsets of heterojunctions, HSE06 was 0.12 eV off on average (23% of their size). That missed our marks, but beat predicting no change between like cases. HSE06's isotropic hyperfine couplings were a median of 22% from 9 measured ones. That missed our marks, but beat predicting no change between like cases."], "members": [{"member": "8.1 Å into the In₀.₅Ga₀.₅As from interface 1, the (001) interface of In₀.₅Ga₀.₅As under InP (at Ga63, which was bonded to four As)", "note": "In HSE06's charge +3, +2, +1 and 0 a neighbouring As has moved into the vacant site and left its own, which makes another defect. So a level between such a charge and another joins two different defects. A cell of twice the area moves HSE06's energy of charge +1 by +0.17 eV, so the values aren't converged to better than that.", "HSE06": 3.18, "HISS": 3.39}, {"member": "5.2 Å into the In₀.₅Ga₀.₅As from interface 1, the (001) interface of In₀.₅Ga₀.₅As under InP (at Ga80, which was bonded to four As)", "note": "In HSE06's charge +3, +2, +1 and 0 a neighbouring As has moved into the vacant site and left its own, which makes another defect. So a level between such a charge and another joins two different defects. A cell of twice the area moves HSE06's energy of charge +1 by +0.17 eV, so the values aren't converged to better than that.", "HSE06": 3.17, "HISS": 3.38}, {"member": "2.3 Å into the In₀.₅Ga₀.₅As from interface 1, the (001) interface of In₀.₅Ga₀.₅As under InP (at Ga95, which was bonded to four As)", "note": "In HSE06's charge +3, +2, +1, 0 and −1 a neighbouring As has moved into the vacant site and left its own, which makes another defect. So a level between such a charge and another joins two different defects. In charge −1 the atoms ended in different forms in HSE06 and r²SCAN, so part of their difference is one of structure. A cell of twice the area moves HSE06's energy of charge +1 by +0.18 eV, 0 by +0.18 eV and −1 by +0.19 eV, so the values aren't converged to better than that.", "HSE06": 3.23, "HISS": 3.44}], "agreement": {"margin": 0.05, "HISS against HSE06": {"on_each_member's_sign": {"agree": 3, "disagree": 0}, "on_each_pair's_order": {"agree": 1, "disagree": 0, "too_close_to_tell": 2}, "mean_difference": 0.21, "mean_absolute_difference_as_percent_of_the_mean_size": 6.6, "mean_absolute_difference_in_changes_between_members_as_percent_of_their_mean_size": null}}}, {"quantity": "the formation energy of charge +1, in eV, with atoms exchanged with their elements and the Fermi level at the valence edge of In₀.₅Ga₀.₅As", "methods_and_checks": ["Plane-wave PAW DFT, with waves that fade out about a cutoff of 510 eV and end at 561, the one k-point (¼, ¼, ¼) and 0.01 eV of Gaussian smearing. The meta-GGA r²SCAN and the screened hybrid HSE06 each relaxed all the atoms, at a fixed lattice. Each cell is a periodic stack of 200 to 350 atoms or so, and a charge's images are corrected for in a model of layered dielectrics. Each charge has the lowest form that a search found near that site with the charge kept at the defect. Where a level lies outside the stack's gap, one of its charges is only metastable, and may lie several eV over a form that gives its carrier to the bands. A layer's band edges are calculated apart, in the same functional on a k-mesh, and lined up by the potential at its inner atoms. They are the bulk material's, and lack a thin layer's confinement, though a monolayer's are those of the lone sheet. A crystal's have r²SCAN's shift from spin–orbit coupling, which nothing else has, and a glass's lie in the tails of its bands. Against 10 measured levels of dangling bonds at Si and SiC under SiO₂, HSE06 was 0.58 eV off on average (28% of the gap). That failed our check, as it did no better between like cases than predicting no change. On Si its +1/0 levels were on average 0.31 eV too low (28%), and its 0/−1 levels 0.13 eV too high (12%). On SiC those of a C adatom over a second-layer C, which may not be the measured centre, were 2.01 eV too high (62%). Against 46 measured levels of main-group defects in bulk crystals, placed in the middle of such stacks' channels, HSE06 gave a value for 43, and was 0.13 eV off on average (7% of the gap). That missed our marks, but beat predicting no change between like cases. Against 24 measured levels of transition metals placed likewise, HSE06 was 0.18 eV off on average (13% of the gap). That passed our check. Against 7 measured valence offsets of heterojunctions, HSE06 was 0.12 eV off on average (23% of their size). That missed our marks, but beat predicting no change between like cases. HSE06's isotropic hyperfine couplings were a median of 22% from 9 measured ones. That missed our marks, but beat predicting no change between like cases."], "members": [{"member": "8.1 Å into the In₀.₅Ga₀.₅As from interface 1, the (001) interface of In₀.₅Ga₀.₅As under InP (at Ga63, which was bonded to four As)", "note": "In HSE06's charge +3, +2, +1 and 0 a neighbouring As has moved into the vacant site and left its own, which makes another defect. So a level between such a charge and another joins two different defects. A cell of twice the area moves HSE06's energy of charge +1 by +0.17 eV, so the values aren't converged to better than that.", "HSE06": 2.63, "HISS": 2.98, "r²SCAN": 2.78}, {"member": "5.2 Å into the In₀.₅Ga₀.₅As from interface 1, the (001) interface of In₀.₅Ga₀.₅As under InP (at Ga80, which was bonded to four As)", "note": "In HSE06's charge +3, +2, +1 and 0 a neighbouring As has moved into the vacant site and left its own, which makes another defect. So a level between such a charge and another joins two different defects. A cell of twice the area moves HSE06's energy of charge +1 by +0.17 eV, so the values aren't converged to better than that.", "HSE06": 2.66, "HISS": 3.01, "r²SCAN": 2.81}, {"member": "2.3 Å into the In₀.₅Ga₀.₅As from interface 1, the (001) interface of In₀.₅Ga₀.₅As under InP (at Ga95, which was bonded to four As)", "note": "In HSE06's charge +3, +2, +1, 0 and −1 a neighbouring As has moved into the vacant site and left its own, which makes another defect. So a level between such a charge and another joins two different defects. In charge −1 the atoms ended in different forms in HSE06 and r²SCAN, so part of their difference is one of structure. A cell of twice the area moves HSE06's energy of charge +1 by +0.18 eV, 0 by +0.18 eV and −1 by +0.19 eV, so the values aren't converged to better than that.", "HSE06": 2.69, "HISS": 3.13, "r²SCAN": 2.82}], "agreement": {"margin": 0.05, "all methods": {"on_each_member's_sign": {"agree": 3, "disagree": 0}, "on_each_pair's_order": {"agree": 0, "disagree": 0, "too_close_to_tell": 3}}, "HISS against HSE06": {"on_each_member's_sign": {"agree": 3, "disagree": 0}, "on_each_pair's_order": {"agree": 1, "disagree": 0, "too_close_to_tell": 2}, "mean_difference": 0.38, "mean_absolute_difference_as_percent_of_the_mean_size": 14.3, "mean_absolute_difference_in_changes_between_members_as_percent_of_their_mean_size": null}, "r²SCAN against HSE06": {"on_each_member's_sign": {"agree": 3, "disagree": 0}, "on_each_pair's_order": {"agree": 0, "disagree": 0, "too_close_to_tell": 3}, "mean_difference": 0.143, "mean_absolute_difference_as_percent_of_the_mean_size": 5.4, "mean_absolute_difference_in_changes_between_members_as_percent_of_their_mean_size": null}}}, {"quantity": "the formation energy of charge 0, in eV, with atoms exchanged with their elements", "methods_and_checks": ["Plane-wave PAW DFT, with waves that fade out about a cutoff of 510 eV and end at 561, the one k-point (¼, ¼, ¼) and 0.01 eV of Gaussian smearing. The meta-GGA r²SCAN and the screened hybrid HSE06 each relaxed all the atoms, at a fixed lattice. Each cell is a periodic stack of 200 to 350 atoms or so, and a charge's images are corrected for in a model of layered dielectrics. Each charge has the lowest form that a search found near that site with the charge kept at the defect. Where a level lies outside the stack's gap, one of its charges is only metastable, and may lie several eV over a form that gives its carrier to the bands. A layer's band edges are calculated apart, in the same functional on a k-mesh, and lined up by the potential at its inner atoms. They are the bulk material's, and lack a thin layer's confinement, though a monolayer's are those of the lone sheet. A crystal's have r²SCAN's shift from spin–orbit coupling, which nothing else has, and a glass's lie in the tails of its bands. Against 10 measured levels of dangling bonds at Si and SiC under SiO₂, HSE06 was 0.58 eV off on average (28% of the gap). That failed our check, as it did no better between like cases than predicting no change. On Si its +1/0 levels were on average 0.31 eV too low (28%), and its 0/−1 levels 0.13 eV too high (12%). On SiC those of a C adatom over a second-layer C, which may not be the measured centre, were 2.01 eV too high (62%). Against 46 measured levels of main-group defects in bulk crystals, placed in the middle of such stacks' channels, HSE06 gave a value for 43, and was 0.13 eV off on average (7% of the gap). That missed our marks, but beat predicting no change between like cases. Against 24 measured levels of transition metals placed likewise, HSE06 was 0.18 eV off on average (13% of the gap). That passed our check. Against 7 measured valence offsets of heterojunctions, HSE06 was 0.12 eV off on average (23% of their size). That missed our marks, but beat predicting no change between like cases. HSE06's isotropic hyperfine couplings were a median of 22% from 9 measured ones. That missed our marks, but beat predicting no change between like cases."], "members": [{"member": "8.1 Å into the In₀.₅Ga₀.₅As from interface 1, the (001) interface of In₀.₅Ga₀.₅As under InP (at Ga63, which was bonded to four As)", "note": "In HSE06's charge +3, +2, +1 and 0 a neighbouring As has moved into the vacant site and left its own, which makes another defect. So a level between such a charge and another joins two different defects. A cell of twice the area moves HSE06's energy of charge +1 by +0.17 eV, so the values aren't converged to better than that.", "HSE06": 3.57, "HISS": 4.13, "r²SCAN": 3.45}, {"member": "5.2 Å into the In₀.₅Ga₀.₅As from interface 1, the (001) interface of In₀.₅Ga₀.₅As under InP (at Ga80, which was bonded to four As)", "note": "In HSE06's charge +3, +2, +1 and 0 a neighbouring As has moved into the vacant site and left its own, which makes another defect. So a level between such a charge and another joins two different defects. A cell of twice the area moves HSE06's energy of charge +1 by +0.17 eV, so the values aren't converged to better than that.", "HSE06": 3.59, "HISS": 4.16, "r²SCAN": 3.48}, {"member": "2.3 Å into the In₀.₅Ga₀.₅As from interface 1, the (001) interface of In₀.₅Ga₀.₅As under InP (at Ga95, which was bonded to four As)", "note": "In HSE06's charge +3, +2, +1, 0 and −1 a neighbouring As has moved into the vacant site and left its own, which makes another defect. So a level between such a charge and another joins two different defects. In charge −1 the atoms ended in different forms in HSE06 and r²SCAN, so part of their difference is one of structure. A cell of twice the area moves HSE06's energy of charge +1 by +0.18 eV, 0 by +0.18 eV and −1 by +0.19 eV, so the values aren't converged to better than that.", "HSE06": 3.36, "HISS": 3.97, "r²SCAN": 3.24}], "agreement": {"margin": 0.05, "all methods": {"on_each_member's_sign": {"agree": 3, "disagree": 0}, "on_each_pair's_order": {"agree": 2, "disagree": 0, "too_close_to_tell": 1}}, "HISS against HSE06": {"on_each_member's_sign": {"agree": 3, "disagree": 0}, "on_each_pair's_order": {"agree": 2, "disagree": 0, "too_close_to_tell": 1}, "mean_difference": 0.58, "mean_absolute_difference_as_percent_of_the_mean_size": 16.5, "mean_absolute_difference_in_changes_between_members_as_percent_of_their_mean_size": 21.7}, "r²SCAN against HSE06": {"on_each_member's_sign": {"agree": 3, "disagree": 0}, "on_each_pair's_order": {"agree": 2, "disagree": 0, "too_close_to_tell": 1}, "mean_difference": -0.117, "mean_absolute_difference_as_percent_of_the_mean_size": 3.3, "mean_absolute_difference_in_changes_between_members_as_percent_of_their_mean_size": 4.3}}}, {"quantity": "the formation energy of charge −1, in eV, with atoms exchanged with their elements and the Fermi level at the valence edge of In₀.₅Ga₀.₅As", "methods_and_checks": ["Plane-wave PAW DFT, with waves that fade out about a cutoff of 510 eV and end at 561, the one k-point (¼, ¼, ¼) and 0.01 eV of Gaussian smearing. The meta-GGA r²SCAN and the screened hybrid HSE06 each relaxed all the atoms, at a fixed lattice. Each cell is a periodic stack of 200 to 350 atoms or so, and a charge's images are corrected for in a model of layered dielectrics. Each charge has the lowest form that a search found near that site with the charge kept at the defect. Where a level lies outside the stack's gap, one of its charges is only metastable, and may lie several eV over a form that gives its carrier to the bands. A layer's band edges are calculated apart, in the same functional on a k-mesh, and lined up by the potential at its inner atoms. They are the bulk material's, and lack a thin layer's confinement, though a monolayer's are those of the lone sheet. A crystal's have r²SCAN's shift from spin–orbit coupling, which nothing else has, and a glass's lie in the tails of its bands. Against 10 measured levels of dangling bonds at Si and SiC under SiO₂, HSE06 was 0.58 eV off on average (28% of the gap). That failed our check, as it did no better between like cases than predicting no change. On Si its +1/0 levels were on average 0.31 eV too low (28%), and its 0/−1 levels 0.13 eV too high (12%). On SiC those of a C adatom over a second-layer C, which may not be the measured centre, were 2.01 eV too high (62%). Against 46 measured levels of main-group defects in bulk crystals, placed in the middle of such stacks' channels, HSE06 gave a value for 43, and was 0.13 eV off on average (7% of the gap). That missed our marks, but beat predicting no change between like cases. Against 24 measured levels of transition metals placed likewise, HSE06 was 0.18 eV off on average (13% of the gap). That passed our check. Against 7 measured valence offsets of heterojunctions, HSE06 was 0.12 eV off on average (23% of their size). That missed our marks, but beat predicting no change between like cases. HSE06's isotropic hyperfine couplings were a median of 22% from 9 measured ones. That missed our marks, but beat predicting no change between like cases."], "members": [{"member": "8.1 Å into the In₀.₅Ga₀.₅As from interface 1, the (001) interface of In₀.₅Ga₀.₅As under InP (at Ga63, which was bonded to four As)", "note": "In HSE06's charge +3, +2, +1 and 0 a neighbouring As has moved into the vacant site and left its own, which makes another defect. So a level between such a charge and another joins two different defects. A cell of twice the area moves HSE06's energy of charge +1 by +0.17 eV, so the values aren't converged to better than that.", "HSE06": 4.14, "HISS": 4.73, "r²SCAN": 3.64}, {"member": "5.2 Å into the In₀.₅Ga₀.₅As from interface 1, the (001) interface of In₀.₅Ga₀.₅As under InP (at Ga80, which was bonded to four As)", "note": "In HSE06's charge +3, +2, +1 and 0 a neighbouring As has moved into the vacant site and left its own, which makes another defect. So a level between such a charge and another joins two different defects. A cell of twice the area moves HSE06's energy of charge +1 by +0.17 eV, so the values aren't converged to better than that.", "HSE06": 4.13, "HISS": 4.71, "r²SCAN": 3.63}, {"member": "2.3 Å into the In₀.₅Ga₀.₅As from interface 1, the (001) interface of In₀.₅Ga₀.₅As under InP (at Ga95, which was bonded to four As)", "note": "In HSE06's charge +3, +2, +1, 0 and −1 a neighbouring As has moved into the vacant site and left its own, which makes another defect. So a level between such a charge and another joins two different defects. In charge −1 the atoms ended in different forms in HSE06 and r²SCAN, so part of their difference is one of structure. A cell of twice the area moves HSE06's energy of charge +1 by +0.18 eV, 0 by +0.18 eV and −1 by +0.19 eV, so the values aren't converged to better than that.", "HSE06": 4.09, "HISS": 4.95, "r²SCAN": 3.53}], "agreement": {"margin": 0.05, "all methods": {"on_each_member's_sign": {"agree": 3, "disagree": 0}, "on_each_pair's_order": {"agree": 0, "disagree": 2, "too_close_to_tell": 1}}, "HISS against HSE06": {"on_each_member's_sign": {"agree": 3, "disagree": 0}, "on_each_pair's_order": {"agree": 0, "disagree": 0, "too_close_to_tell": 3}, "mean_difference": 0.677, "mean_absolute_difference_as_percent_of_the_mean_size": 16.4, "mean_absolute_difference_in_changes_between_members_as_percent_of_their_mean_size": null}, "r²SCAN against HSE06": {"on_each_member's_sign": {"agree": 3, "disagree": 0}, "on_each_pair's_order": {"agree": 0, "disagree": 0, "too_close_to_tell": 3}, "mean_difference": -0.52, "mean_absolute_difference_as_percent_of_the_mean_size": 12.6, "mean_absolute_difference_in_changes_between_members_as_percent_of_their_mean_size": null}}}, {"quantity": "the formation energy of charge −2, in eV, with atoms exchanged with their elements and the Fermi level at the valence edge of In₀.₅Ga₀.₅As", "methods_and_checks": ["Plane-wave PAW DFT, with waves that fade out about a cutoff of 510 eV and end at 561, the one k-point (¼, ¼, ¼) and 0.01 eV of Gaussian smearing. The meta-GGA r²SCAN and the screened hybrid HSE06 each relaxed all the atoms, at a fixed lattice. Each cell is a periodic stack of 200 to 350 atoms or so, and a charge's images are corrected for in a model of layered dielectrics. Each charge has the lowest form that a search found near that site with the charge kept at the defect. Where a level lies outside the stack's gap, one of its charges is only metastable, and may lie several eV over a form that gives its carrier to the bands. A layer's band edges are calculated apart, in the same functional on a k-mesh, and lined up by the potential at its inner atoms. They are the bulk material's, and lack a thin layer's confinement, though a monolayer's are those of the lone sheet. A crystal's have r²SCAN's shift from spin–orbit coupling, which nothing else has, and a glass's lie in the tails of its bands. Against 10 measured levels of dangling bonds at Si and SiC under SiO₂, HSE06 was 0.58 eV off on average (28% of the gap). That failed our check, as it did no better between like cases than predicting no change. On Si its +1/0 levels were on average 0.31 eV too low (28%), and its 0/−1 levels 0.13 eV too high (12%). On SiC those of a C adatom over a second-layer C, which may not be the measured centre, were 2.01 eV too high (62%). Against 46 measured levels of main-group defects in bulk crystals, placed in the middle of such stacks' channels, HSE06 gave a value for 43, and was 0.13 eV off on average (7% of the gap). That missed our marks, but beat predicting no change between like cases. Against 24 measured levels of transition metals placed likewise, HSE06 was 0.18 eV off on average (13% of the gap). That passed our check. Against 7 measured valence offsets of heterojunctions, HSE06 was 0.12 eV off on average (23% of their size). That missed our marks, but beat predicting no change between like cases. HSE06's isotropic hyperfine couplings were a median of 22% from 9 measured ones. That missed our marks, but beat predicting no change between like cases."], "members": [{"member": "8.1 Å into the In₀.₅Ga₀.₅As from interface 1, the (001) interface of In₀.₅Ga₀.₅As under InP (at Ga63, which was bonded to four As)", "note": "In HSE06's charge +3, +2, +1 and 0 a neighbouring As has moved into the vacant site and left its own, which makes another defect. So a level between such a charge and another joins two different defects. A cell of twice the area moves HSE06's energy of charge +1 by +0.17 eV, so the values aren't converged to better than that.", "HSE06": 4.35, "HISS": 5.15, "r²SCAN": 3.69}, {"member": "5.2 Å into the In₀.₅Ga₀.₅As from interface 1, the (001) interface of In₀.₅Ga₀.₅As under InP (at Ga80, which was bonded to four As)", "note": "In HSE06's charge +3, +2, +1 and 0 a neighbouring As has moved into the vacant site and left its own, which makes another defect. So a level between such a charge and another joins two different defects. A cell of twice the area moves HSE06's energy of charge +1 by +0.17 eV, so the values aren't converged to better than that.", "HSE06": 4.36, "HISS": 5.17, "r²SCAN": 3.7}, {"member": "2.3 Å into the In₀.₅Ga₀.₅As from interface 1, the (001) interface of In₀.₅Ga₀.₅As under InP (at Ga95, which was bonded to four As)", "note": "In HSE06's charge +3, +2, +1, 0 and −1 a neighbouring As has moved into the vacant site and left its own, which makes another defect. So a level between such a charge and another joins two different defects. In charge −1 the atoms ended in different forms in HSE06 and r²SCAN, so part of their difference is one of structure. A cell of twice the area moves HSE06's energy of charge +1 by +0.18 eV, 0 by +0.18 eV and −1 by +0.19 eV, so the values aren't converged to better than that.", "HSE06": 4.28, "HISS": 5.12, "r²SCAN": 3.61}], "agreement": {"margin": 0.05, "all methods": {"on_each_member's_sign": {"agree": 3, "disagree": 0}, "on_each_pair's_order": {"agree": 0, "disagree": 0, "too_close_to_tell": 3}}, "HISS against HSE06": {"on_each_member's_sign": {"agree": 3, "disagree": 0}, "on_each_pair's_order": {"agree": 0, "disagree": 0, "too_close_to_tell": 3}, "mean_difference": 0.817, "mean_absolute_difference_as_percent_of_the_mean_size": 18.9, "mean_absolute_difference_in_changes_between_members_as_percent_of_their_mean_size": 50.0}, "r²SCAN against HSE06": {"on_each_member's_sign": {"agree": 3, "disagree": 0}, "on_each_pair's_order": {"agree": 2, "disagree": 0, "too_close_to_tell": 1}, "mean_difference": -0.663, "mean_absolute_difference_as_percent_of_the_mean_size": 15.3, "mean_absolute_difference_in_changes_between_members_as_percent_of_their_mean_size": 12.5}}}, {"quantity": "the formation energy of charge −3, in eV, with atoms exchanged with their elements and the Fermi level at the valence edge of In₀.₅Ga₀.₅As", "methods_and_checks": ["Plane-wave PAW DFT, with waves that fade out about a cutoff of 510 eV and end at 561, the one k-point (¼, ¼, ¼) and 0.01 eV of Gaussian smearing. The meta-GGA r²SCAN and the screened hybrid HSE06 each relaxed all the atoms, at a fixed lattice. Each cell is a periodic stack of 200 to 350 atoms or so, and a charge's images are corrected for in a model of layered dielectrics. Each charge has the lowest form that a search found near that site with the charge kept at the defect. Where a level lies outside the stack's gap, one of its charges is only metastable, and may lie several eV over a form that gives its carrier to the bands. A layer's band edges are calculated apart, in the same functional on a k-mesh, and lined up by the potential at its inner atoms. They are the bulk material's, and lack a thin layer's confinement, though a monolayer's are those of the lone sheet. A crystal's have r²SCAN's shift from spin–orbit coupling, which nothing else has, and a glass's lie in the tails of its bands. Against 10 measured levels of dangling bonds at Si and SiC under SiO₂, HSE06 was 0.58 eV off on average (28% of the gap). That failed our check, as it did no better between like cases than predicting no change. On Si its +1/0 levels were on average 0.31 eV too low (28%), and its 0/−1 levels 0.13 eV too high (12%). On SiC those of a C adatom over a second-layer C, which may not be the measured centre, were 2.01 eV too high (62%). Against 46 measured levels of main-group defects in bulk crystals, placed in the middle of such stacks' channels, HSE06 gave a value for 43, and was 0.13 eV off on average (7% of the gap). That missed our marks, but beat predicting no change between like cases. Against 24 measured levels of transition metals placed likewise, HSE06 was 0.18 eV off on average (13% of the gap). That passed our check. Against 7 measured valence offsets of heterojunctions, HSE06 was 0.12 eV off on average (23% of their size). That missed our marks, but beat predicting no change between like cases. HSE06's isotropic hyperfine couplings were a median of 22% from 9 measured ones. That missed our marks, but beat predicting no change between like cases."], "members": [{"member": "8.1 Å into the In₀.₅Ga₀.₅As from interface 1, the (001) interface of In₀.₅Ga₀.₅As under InP (at Ga63, which was bonded to four As)", "note": "In HSE06's charge +3, +2, +1 and 0 a neighbouring As has moved into the vacant site and left its own, which makes another defect. So a level between such a charge and another joins two different defects. A cell of twice the area moves HSE06's energy of charge +1 by +0.17 eV, so the values aren't converged to better than that.", "HSE06": 4.88, "HISS": 5.84, "r²SCAN": 4.07}, {"member": "5.2 Å into the In₀.₅Ga₀.₅As from interface 1, the (001) interface of In₀.₅Ga₀.₅As under InP (at Ga80, which was bonded to four As)", "note": "In HSE06's charge +3, +2, +1 and 0 a neighbouring As has moved into the vacant site and left its own, which makes another defect. So a level between such a charge and another joins two different defects. A cell of twice the area moves HSE06's energy of charge +1 by +0.17 eV, so the values aren't converged to better than that.", "HSE06": 4.9, "HISS": 5.87, "r²SCAN": 4.09}, {"member": "2.3 Å into the In₀.₅Ga₀.₅As from interface 1, the (001) interface of In₀.₅Ga₀.₅As under InP (at Ga95, which was bonded to four As)", "note": "In HSE06's charge +3, +2, +1, 0 and −1 a neighbouring As has moved into the vacant site and left its own, which makes another defect. So a level between such a charge and another joins two different defects. In charge −1 the atoms ended in different forms in HSE06 and r²SCAN, so part of their difference is one of structure. A cell of twice the area moves HSE06's energy of charge +1 by +0.18 eV, 0 by +0.18 eV and −1 by +0.19 eV, so the values aren't converged to better than that.", "HSE06": 4.85, "HISS": 5.83, "r²SCAN": 4.03}], "agreement": {"margin": 0.05, "all methods": {"on_each_member's_sign": {"agree": 3, "disagree": 0}, "on_each_pair's_order": {"agree": 0, "disagree": 0, "too_close_to_tell": 3}}, "HISS against HSE06": {"on_each_member's_sign": {"agree": 3, "disagree": 0}, "on_each_pair's_order": {"agree": 0, "disagree": 0, "too_close_to_tell": 3}, "mean_difference": 0.97, "mean_absolute_difference_as_percent_of_the_mean_size": 19.9, "mean_absolute_difference_in_changes_between_members_as_percent_of_their_mean_size": null}, "r²SCAN against HSE06": {"on_each_member's_sign": {"agree": 3, "disagree": 0}, "on_each_pair's_order": {"agree": 0, "disagree": 0, "too_close_to_tell": 3}, "mean_difference": -0.813, "mean_absolute_difference_as_percent_of_the_mean_size": 16.7, "mean_absolute_difference_in_changes_between_members_as_percent_of_their_mean_size": null}}}]}